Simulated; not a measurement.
{"formula": "CoNi3Pd", "space_group": "P2_1/m", "property": "magnetocrystalline anisotropy and orbital moments", "method": {"name": "r²SCAN with spin–orbit coupling, in the projected form, by second variation, summed by tetrahedra, without the spins' canting", "program": "dft", "known_error": "On 20 ferromagnetic metals in our tests, given their measured structures and orders, it had the measured easy direction for 16 and the anisotropy constant within a factor of two for 10, but another order can reverse its sign. r²SCAN has no unique form for spins that can tilt. On 60 random magnets with small cells, in the DFT code but with smearing, older PAW data and coarser k-meshes, the spin–orbit part in its multicollinear form, which we trust less, differed from the projected form's by a median of 21%, and had the other sign for 6."}, "notes": ["The anisotropy field is 2K/M, the magnetic hardness is √(K/μ₀M²), and the bound on the energy product is for a coercivity as large as that field.", "The anisotropy is for 0 K, and includes the dipolar energy. We haven't tested the orbital moments against measurements.", "An element's sites are numbered as they come in the structure.", "The remaining notes are on the crystal's structure and ground state.", "r²SCAN puts the magnetic metals Cr, Fe and Co too low in energy beside many of their compounds, so one that has been made can seem unstable, most of all where that element is among its competing phases.", "r²SCAN can give a metal moments that are too large, or that the real one lacks, and can choose the wrong order."], "structure": {"cell": {"a": 6.304, "b": 2.547, "c": 7.591, "beta": 107.86}, "sites": [["Co", "2e", 0.0942, 0.25, 0.1415], ["Ni", "2e", 0.4936, 0.25, 0.2506], ["Ni", "2e", 0.6857, 0.25, 0.0221], ["Ni", "2e", 0.6933, 0.25, 0.5724], ["Pd", "2e", 0.1283, 0.25, 0.6635]], "relaxed_in": "r²SCAN", "starting_structure": "a calculated one from the Alexandria database"}, "values": {"anisotropy_constant_MJ_per_m3": 0.56, "anisotropy_energy_meV_per_magnetic_atom": 0.051, "easy_axis": "[1 0 −0.55]", "hard_axis": "b", "direction_is_clear_of_the_k_point_error": true, "anisotropy_field_T": 1.6, "magnetic_hardness_parameter": 0.93, "bound_on_the_energy_product_kJ_per_m3": 162, "spin_magnetisation_T": 0.9, "orbital_moments_μB": {"spins along [1 0 −0.55]": {"Co": 0.085, "Ni1": 0.056, "Ni2": 0.055, "Ni3": 0.062, "Pd": 0.022}, "spins along [0.97 0 1]": {"Co": 0.083, "Ni1": 0.056, "Ni2": 0.051, "Ni3": 0.065, "Pd": 0.024}}}, "ground_state": {"method": "r²SCAN", "program": "dft", "energy_above_hull_meV_per_atom": 88, "magnetic_order": "ferromagnetic"}, "notes_on_the_results": {"notes": ["Spin–orbit coupling is added to the collinear state by second variation. In r²SCAN the spin moments within atomic spheres are Co 2.09, Ni1 0.85, Ni2 0.85, Ni3 0.84, Pd 0.23 μB. The magnetic atoms are taken to be those of Co, Ni1, Ni2 and Ni3.", "The easiest direction is [1 0 −0.55]. Spins along [0.97 0 1] cost 0.051 meV per magnetic atom more, and along b, the hardest, 0.103. The barrier between the first two is K = 0.56 MJ/m³, to within about 0.05 from the k-points and how they are summed.", "In meV per magnetic atom, the energy along [0.97 0 1] less that along [1 0 −0.55] is made of +0.059 from spin–orbit coupling in second variation with smearing, −0.003 from removing the smearing and −0.006 from the dipolar fields between the atoms (without a sample's shape). Half the change in each element's spin–orbit energy is Co +0.033, Ni +0.008, Pd +0.019. That splits what two elements cause together equally between them, and would add up to the first part if second order were exact.", "Orbital moments are means over a site's atoms, projected on orthogonalised (Löwdin) atomic orbitals, in second variation, and positive where parallel to the atom's spin.", "The dipolar part is summed over the spin density of the run without spin–orbit coupling. It leaves out each atom's field on itself, taking an atom to be all the points that lie nearest to it.", "In its projected form, r²SCAN sees the spin density only along the direction that is being tested, so a tilt of the spins away from that direction has no exchange field. Symmetry lets the spins cant when they lie along some of these directions. The projected form leaves out the energy of that canting, which can exceed the whole anisotropy, and reverse its sign.", "The finest k-mesh has 2,560 points. The directions' energies are summed on it by tetrahedra, which have no smearing but converge more slowly with the k-mesh. The density, the spin and orbital moments and the elements' shares have a Gaussian smearing of 0.1 eV. The PAW data and the cutoff, of 561 eV, are the defaults of the DFT code."]}, "run_times": {"this_property": ["r²SCAN single point (10 atoms, 320 k-points, spin-polarised): 34 s on 8 vCPUs (Intel Xeon).", "NumPy and SciPy, dipolar sum over the spin density: 3 s on 8 vCPUs (Intel Xeon).", "r²SCAN single point with force-theorem magnetic anisotropy, continued from the converged state (10 atoms, 320 k-points, 2,560-point k-mesh for the non-self-consistent bands, spin-polarised): 3.9 min on 8 vCPUs (Intel Xeon).", "Together these used 36 vCPU-minutes."]}}